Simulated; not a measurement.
{"formula": "Mo3Al", "space_group": "Pm-3n", "property": "relaxed structure and ground state", "method": {"name": "RPBE", "program": "dft", "in_general": "The crystal is relaxed with density functional theory in a plane-wave PAW code, using RPBE, a GGA functional, with spin. DFT starts from a learned potential's guess (PET-MAD or PET-OMat) where that lies near the starting structure, and from the starting structure too where the guess goes far. A few collinear magnetic orders are tried wherever a moment survives, and the relaxation keeps the starting symmetry unless such an order lowers it. All this is at 0 K, for perfectly ordered crystals, without zero-point energy, spin–orbit coupling, a Hubbard U or long-range dispersion forces."}, "values": {"volume_Å3_per_atom": 15.54, "density_g_per_cm3": 8.41, "formation_energy_eV_per_atom": -0.232, "band_gap_eV": 0.0, "magnetic_order": "none"}, "structure": {"cell": {"a": 4.991}, "sites": [["Mo", "6c", 0.25, 0, 0.5], ["Al", "2a", 0, 0, 0]], "relaxed_in": "RPBE", "starting_structure": "a calculated one from the Materials Project", "before_relaxation": {"space_group": "Pm-3n", "cell": {"a": 4.951}, "sites": [["Mo", "6c", 0.25, 0, 0.5], ["Al", "2a", 0, 0, 0]]}}, "notes_on_the_results": {"notes": ["Relaxed Mo₃Al: space group Pm-3n, 8 atoms in the primitive cell, 15.54 Å³ per atom, 8.41 g/cm³", "Neighbours: Mo has 10 Mo (2 at 2.50 and 8 at 3.06 Å) and 4 Al at 2.79 Å. Al has 12 Mo at 2.79 Å [icosahedron].", "Formation energy: −0.232 eV per atom, from bcc Mo (space group Im-3m) and fcc Al (space group Fm-3m).", "Magnetism: no moments. No lower state came from starting with parallel spins.", "Band gap (RPBE): none, so it is a metal. The density of states at the Fermi level, averaged over about 0.1 eV, is 0.48 per eV per atom."]}, "run_times": {"this_calculation": ["RPBE single point, 5 runs (8 atoms): from 6 s (256 k-points, spin-polarised, light settings) to 12 s (5×5×5 k-mesh, spin-polarised) on 4 vCPUs (Intel Xeon), summing to 43 s.", "RPBE relaxation (8 atoms, 500 k-points, 5 steps): 14 s on 4 vCPUs (Intel Xeon).", "RPBE single point with band energies (8 atoms, 500 k-points, bands at 100 k-points): 13 s on 4 vCPUs (Intel Xeon).", "Together these used 4.7 vCPU-minutes."]}}